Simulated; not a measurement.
{"formula": "Ba2Pd3AuSb4", "space_group": "P-4m2", "property": "Mössbauer parameters", "of": {"nucleus": "197Au"}, "method": {"name": "r²SCAN+rVV10", "program": "dft", "known_error": "Those of linear gold(I) were 11 to 38% too small, and those of square-planar gold(III) up to 1.9 mm/s off, most of all where the measured one is near zero."}, "notes": ["Spin–orbit coupling is left out, which can move the gradients at and beside Au and Sb. In our tests it moved some heavy elements' by next to nothing, and Bi's in Bi₂Se₃ by over half."], "values": {"sites": {"Au": {"isomer_shift_mm_per_s": null, "quadrupole_splitting_mm_per_s": -0.26, "Vzz_1e21_V_per_m2": -2.49, "asymmetry": 0, "Vzz_axis": "along c"}}}, "structure": {"cell": {"a": 4.773, "c": 10.787}, "sites": [["Ba", "2g", 0, 0.5, 0.2452], ["Pd", "1a", 0, 0, 0], ["Pd", "2g", 0, 0.5, 0.6197], ["Au", "1b", 0.5, 0.5, 0], ["Sb", "1c", 0.5, 0.5, 0.5], ["Sb", "1d", 0, 0, 0.5], ["Sb", "2g", 0, 0.5, 0.869]], "relaxed_in": "r²SCAN+rVV10", "starting_structure": "a calculated one from the Alexandria database"}, "ground_state": {"method": "r²SCAN+rVV10", "program": "dft", "energy_above_hull_meV_per_atom": 10, "magnetic_order": "none"}, "notes_on_the_results": {"notes": ["The parameters are for atoms at rest. Velocities are for the γ ray of 77.3 keV. The splitting has the sign of eQVzz, for the ground level's tabulated quadrupole moment Q of +547 mb (Stone, IAEA, INDC(NDS)-0833, 2021).", "At Au the isomer shift comes out as +1.77 mm/s.", "By Löwdin's projections in the DFT code, Au's d orbitals hold 9.66 electrons, and dxy + dx²−y² − (dxz + dyz)/2 − dz² is +0.01, with z along the axis of Vzz. These counts move charge from anions to cations, so they compare only between sites with like neighbours, and to about 0.03 electron. A positive imbalance makes Vzz more positive, but uneven p orbitals, which aren't counted, often outweigh it.", "The isomer shift is against a source in Pt, from the density at the nucleus by a straight line that is fitted to the measured shifts of 12 sites. It misses those by nearly a fifth of their range, so the shift isn't given as a value."]}, "run_times": {"this_property": ["r²SCAN+rVV10 single point with electric field gradients (10 atoms, 1,620 k-points): 2.2 min on 4 vCPUs (Intel Xeon).", "r²SCAN+rVV10 single point with electric field gradients on a coarser k-mesh as a check (10 atoms, 768 k-points): 2.5 min on 4 vCPUs (Intel Xeon).", "r²SCAN+rVV10 single point (10 atoms, 384 k-points): 56 s on 4 vCPUs (AMD EPYC).", "Together these used 22 vCPU-minutes."]}}